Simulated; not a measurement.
{"formula": "La6MoO12", "space_group": "R-3", "property": "point defect", "of": {"defect": "C on O's site", "site": ["O", "18f", 0.0403, 0.1754, 0.8939]}, "method": {"name": "r²SCAN supercell at one k-point, searched from several starting structures in PBEsol, relaxed in VASP, given its energies by single points in our DFT code, corrected for its size, and set against HSE06's band edges", "program": "VASP 6.6.1 for the supercells' structures, with our DFT code for their energies, our DFT code for the band edges and the permittivity, and pydefect 0.10.1 for the correction", "known_error": "Twenty-four acceptors' levels were 0.26 eV from measured ones on average, and mostly too deep; formation energies were 0.5 eV off for Schottky and Frenkel pairs, nearly all in halides, and a like calculation of neutral oxygen vacancies was 0.8 eV off. All those tests but the oxygen vacancies' had VASP's energies for the supercells, and not our DFT code's. The cells weren't relaxed again in our DFT code, which would usually change the energies only slightly. A capture's relaxation and emission peak are more sensitive to that."}, "notes": ["The remaining notes are on the crystal's structure and ground state.", "The gap in r²SCAN is typically 20 to 30% too narrow, by our tests."], "caution": "Some of these results are doubtful; see the notes after them.", "values": {"host_band_gap_eV": 3.72, "stable_charges": null, "transition_levels": [{"charges": "+4/+3", "above_valence_band_eV": 1.13, "below_conduction_band_eV": 2.59}, {"charges": "+3/+2", "above_valence_band_eV": 1.54, "below_conduction_band_eV": 2.19}, {"charges": "+2/+1", "above_valence_band_eV": 2.58, "below_conduction_band_eV": 1.15}, {"charges": "+1/0", "above_valence_band_eV": null, "below_conduction_band_eV": null}, {"charges": "0/-2", "above_valence_band_eV": null, "below_conduction_band_eV": null}], "formation_energy_with_fermi_level_at_valence_band_top_eV": {"+4": -4.02, "+3": -2.89, "+2": null, "+1": null, "0": null, "-1": 7.28, "-2": 9.09}, "formation_energy_with_fermi_level_in_mid_gap_eV": 2.37, "growth_for_these_energies": {"favours_the_defect": "most", "chemical_potentials_from_elements_at_0_K_eV": {"C": -0.09, "O": -2.94}, "in_equilibrium_with": ["the phases into which the crystal would decompose, in its place", "solid La₂O₃ from the Materials Project", "solid La₂MoO₆ from the Materials Project", "solid La₂O₂(CO₃) from the Materials Project", "solid La₄Mo₂O₁₁ from the Materials Project"]}, "unpaired_electrons": {"+4": 0, "+3": 1, "+2": null, "+1": null, "0": 0, "-2": 0}}, "structure": {"cell": {"a": 10.294, "c": 9.939}, "sites": [["La", "18f", 0.0482, 0.2566, 0.6486], ["Mo", "3a", 0, 0, 0], ["O", "18f", 0.0375, 0.2277, 0.4046], ["O", "18f", 0.0403, 0.1754, 0.8939]], "relaxed_in": "r²SCAN", "starting_structure": "a calculated one from the Alexandria database"}, "ground_state": {"method": "r²SCAN", "program": "our DFT code", "energy_above_hull_meV_per_atom": 8, "magnetic_order": "none"}, "notes_on_the_results": {"notes": ["Charges from +4 to −2 were calculated, in a supercell of 57 atoms whose images lie 9.9 Å apart. There, at one mean-value k-point, away from Γ, VASP relaxed 24 defect structures with PBEsol, and then, with r²SCAN, the best at each charge that the defect held. A relaxation stops, often at its first step in the second functional, once it is predicted to gain under 4 meV more in the first or 8 meV in the second, and that gain is counted. One that runs out of steps may have up to 50 meV left. The size correction (after Kumagai and Oba) uses a static permittivity of 22 to 36 by axis. Of two sites it is on the one that is lowest at a charge of −2, by 3.58 eV in PBEsol. Its other charges were started only there, and on another site its levels may differ.", "Aligned by the mean electrostatic potential, HSE06's valence-band top lies 0.66 eV below r²SCAN's, and its conduction-band bottom 0.29 eV above r²SCAN's, whose gap is 2.78 eV with the supercell's settings. Unless it is said below, a deep level stays put while those edges move, so its depth changes by that edge's shift.", "The formation energies and levels are from single points in our DFT code with r²SCAN, at the same k-point, on the structures that VASP relaxed: the perfect cell's and the defect's at charges of +4, +3, +2, +1, 0, −1 and −2. The elements' energies are our DFT code's too, as the chemical potentials are. The structures, the spins, the orbitals that decide which states count and the relaxation that follows a capture are VASP's. So are r²SCAN's own gap and band edges above, and the energy by which the perfect crystal traps a carrier, which therefore compares only roughly with the energies here.", "At a charge of −2, it has 1 Mo at 1.76 Å and 3 La at 2.57 to 2.77 Å, where O had 1 Mo at 1.95 Å and 3 La at 2.57 to 2.76 Å. At a charge of +1, with one unpaired electron and 71% of the atoms' spin on one C, one Mo and one O, it has 1 O at 1.35 Å and 1 Mo at 2.01 Å, where O had 1 Mo at 1.95 Å and 3 La at 2.57 to 2.76 Å (of which 3 La are now 2.99 to 4.46 Å away), and lies 1.7 Å off the site. At a charge of +2, it has 2 O at 1.41 to 1.48 Å, 1 Mo at 1.99 Å and 2 La at 2.69 to 2.87 Å, where O had 1 Mo at 1.95 Å and 3 La at 2.57 to 2.76 Å (of which 1 La is now 3.98 Å away), and lies 1.4 Å off the site. At a charge of +3, with one unpaired electron and 73% of the atoms' spin on one Mo, one C and one O, it has 2 O at 1.32 to 1.39 Å and 1 Mo at 2.03 Å, where O had 1 Mo at 1.95 Å and 3 La at 2.57 to 2.76 Å (of which 3 La are now 2.86 to 4.22 Å away), and lies 1.6 Å off the site. At a charge of +4, it has 2 O at 1.33 Å, where O had 1 Mo at 1.95 Å and 3 La at 2.57 to 2.76 Å (of which 3 La are now 3.01 to 4.06 Å away and 1 Mo is now 2.59 Å away), and lies 1.4 Å off the site, and one O atom has moved 2.1 Å towards the defect's site.", "These energies put the crystal 8 meV per atom above its competing phases of other formulas, which is within the functional's error, so it is taken as level with them, which narrows the chemical potentials' range or fixes them.", "The closed shell at a charge of 0 came out unstable beside a stable open one, from whose structure it wasn't started. So a lower form or spin of it may have been missed, and its energy and levels aren't settled.", "These numbers aren't settled, and are only for information. With the Fermi level at the valence-band top, the formation energy came out at 4.02 eV at a charge of 0.", "O₂ is taken as no richer than at 1000 K and 1 bar, and all else is at 0 K. With the Fermi level near enough to the valence-band top its energy is below zero, so it would form until it had pushed the Fermi level back.", "The size correction reaches 1.8 eV, so the energy at a charge of +4 is less sure. Its structure at a charge of 0 isn't described here, and may differ by bonds that are broken or made. No charge more positive than +4 was calculated, though it may reach one, so a level may be missing, and the formation energy too high. Only the nearest neighbours are listed, so longer bonds may be left out. In such a compound of Mo, HSE06's gap may be too wide as well as too narrow, and the levels' depths err with it. The edges' error also passes into the formation energies of charged states, and of those with a shallow or localised carrier.", "With two or more holes, this defect may have a lower structure than the search found, since the atoms around it can then bond or move in more ways than were tried. So the values that this is likeliest to change aren't given, and the others are for the structures that were found."]}, "run_times": {"this_property": ["Our DFT code, r²SCAN single point, 9 runs: from 9 s (19 atoms, 54 k-points) to 53 s (57 atoms, 1 k-point, spin-polarised, charged cell) on 4 vCPUs (Intel Xeon), summing to 5.1 min.", "Our DFT code, HSE06 single point with band energies (19 atoms, 54 k-points, bands at 2 k-points): 2.5 min on 16 vCPUs (AMD EPYC).", "Our DFT code, r²SCAN single point with band energies (19 atoms, 81 k-points, bands at 4 k-points): 19 s on 4 vCPUs (Intel Xeon Platinum 8488C).", "Our DFT code, r²SCAN DFPT Γ-point phonons, permittivity and Born charges with their ground state (19 atoms, 54 k-points, further k-points of its own for the field's response): 2.0 min on 4 vCPUs (Intel Xeon 6975P-C).", "pydefect, finite-size charge corrections, 29 runs: 2 to 3 s each on 4 vCPUs (AMD EPYC), summing to 74 s.", "Its runs, timed or not, include those on the perfect crystal, and any on an element, but not those behind its hull of competing phases."]}}